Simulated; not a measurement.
{"property": "core-level binding energies and their shifts (XPS)", "surface": "hydroxylated monoclinic HfO₂(-111), with 2.3 terminal OH and 2.3 bridging OH per nm²", "species": "What this step leaves on the surface.", "step": "Neutral ligand's displacement, on hydroxylated monoclinic HfO₂(-111), with 2.3 terminal OH and 2.3 bridging OH per nm²: a surface O displaces CO from Ru(chd)(CO)₃", "equation": "Ru(chd)(CO)₃ → Ru(chd)(CO)₂* + CO", "notation": "A star marks what is bound to the surface. chd is 1,3-cyclohexadiene and CO is carbonyl.", "molecules": ["Ru(chd)(CO)₃, tricarbonyl(1,3-cyclohexadiene)ruthenium", "CO, carbon monoxide"], "structure_from": "r²SCAN+rVV10 in our DFT code relaxed it, after a search with a learned potential. In that functional the step's energy is +0.16 eV, where a negative one is downhill. That doesn't show that the step occurs, and the product may have lower forms.", "series": ["Core levels after a step on several surfaces: a surface X displaces CO from Ru(chd)(CO)₃, changing the surface", "Core levels after a step on hydroxylated monoclinic HfO₂(-111), with 2.3 terminal OH and 2.3 bridging OH per nm²: a surface O displaces CO from a precursor of Ru, changing the rest of the precursor"], "slab": "The slab was cut from the bulk crystal, with 3 trilayers, of which the lowest is held. Water was split on it, at places that were sought with the learned potential PET-MAD and ranked in r²SCAN+rVV10. Its back has the same ending, which is held too. Here its cell has 80 O, 36 Hf, 20 H, Ru and 8 C in all, on 1.31 nm², which makes 0.76 of the added species per nm². A terminal OH can lean over to bridge two Hf at almost no change of energy, so an adsorbate can move it. On the like face of ZrO₂ every OH is bridging.", "definition": "A binding energy is the energy that takes one electron out of that atom's core shell, with the other electrons relaxed and the nuclei held, as in the main line of an X-ray photoelectron spectrum (XPS). It counts from the clean face's vacuum level, with the substrate's own lines held where they are on the clean face, as spectra are aligned in practice. A measured spectrum counts from the sample's Fermi level, and so lies several eV lower, so it's the distances between the lines here, the substrate's included, that compare with one. A shift is this line less the other, so that a positive one is a higher binding energy. Its initial-state part is the change in the depth of the shell's Kohn–Sham level without a hole, and its final-state part is the rest, which is negative where the hole is better screened. Satellites, multiplets and vibrations are left out.", "method": "Plane-wave PAW DFT in VASP 6.6.1, in r²SCAN, HSE06 and PBEsol, all on that one structure, with a cutoff of 450 eV, real-space projectors, Gaussian smearing of 0.05 eV, the Γ point, and the Coulomb kernel cut off across the vacuum. The PAW files are O, Hf_sv_GW, H, Ru and C. Each energy is the difference of two self-consistent total energies, with and without the hole (ΔSCF). The hole is spherical and has no spin, and the rest of the core is frozen. The runs have no spin. The electron leaves the slab. Our own classical correction turns the thin slab, with a hole in every cell, into a thick solid with one hole. It treats the hole as a charge in a layered dielectric (after Komsa and Pasquarello, Phys. Rev. Lett. 110, 095505, 2013), whose permittivity is the slab's own answer to a field in r²SCAN. With a hole the bands' fillings are held, with few or no empty bands, so VASP's warnings of too few bands and of their order are expected. The energy is minimised until a step gains under 3 meV, or for at most 16 steps (twice, if those still gain over 30), in PBEsol from the ground state's orbitals, and then in each other functional from the last one's. That aims at the state which grows out of the ground state, though where the hole pulls an empty level down, electrons can drift into it. Charges are Bader's, from critic2, and count the hole's own. They're only a rough guide to a shift, since a hole makes its atom's basin swell, and the border between two atoms of one element moves easily. So a species' gain of Bader electrons overstates what the hole draws from the slab, most of all where its atom is bonded to the surface. A bond here is a distance within about 0.4 Å of the sum of two covalent radii.", "scale": "The calculation gives only differences, so each functional is made to match one measured line of each element, which no shift depends on: Ru 3d5/2 at 280 eV from the Fermi level in ruthenium (as given by the X-Ray Data Booklet), with HSE06 made to match r²SCAN on RuCp2 gas instead; O 1s at 539.9 eV in H2O gas (as given by Ozaki et al., 2016); C 1s at 290.84 eV in CH4 gas (as given by Wang and Chong, 2025); Hf 4f7/2 at 14.2 eV from the Fermi level in hafnium (as given by the X-Ray Data Booklet), with HSE06 made to match r²SCAN on HfCl4 gas instead. ", "known_errors": "Our lab check was on OH, water and small molecules on oxides, half of them on TiO₂. r²SCAN missed 14 measured shifts between two lines of one element in one sample by 0.30 eV on average, or 11% of their mean size (HSE06 by 0.31 eV and PBEsol by 0.29 eV), and by 1.1 at most, and had the right sign in 14 of the 14 of 0.2 eV or more. It missed 4 distances between lines of unlike elements by 0.34 eV on average, or 0.16% (HSE06 by 0.26 eV and PBEsol by 0.53 eV), and by 0.5 at most. That met our own marks. It had no case like this one, with such a species on this sort of substrate, so these values' errors may be larger. A transition metal's own line in a compound is less sure: r²SCAN missed 6 measured shifts of Ti, Cr, Fe and Co between gases by 0.45 eV on average, or 18% (HSE06 by 0.30 eV). The scale of Ru and Hf is set in a metallic crystal, and carries over to other materials less well. On such scales r²SCAN's binding energies of gases were off from measurements by -0.1 to +0.1 eV for Sn, -1.2 to -0.3 eV for Ti, -1.1 to -0.3 eV for Cr, +0.3 to +0.4 eV for Fe and +0.2 to +0.9 eV for Co (at most 0.3%), and no other element was tested. A distance between such a line and another element's has that error too, and shifts between like compounds should be surer. On the molecules by which we chose the PAW files, r²SCAN's shifts differed on average from those of all-electron PySCF, whose whole core relaxes, by 0.34 eV for Ru (5%; 3 molecules; 0.07 eV in the final-state part alone), 0.03 eV for O (2%; 8 molecules; 0.05 eV in the final-state part alone), 0.05 eV for C (1%; 10 molecules; 0.03 eV in the final-state part alone) and 0.04 eV for Hf (2%; 3 molecules; 0.25 eV in the final-state part alone). In tests on a few insulators and semiconductors, a line moved by 0.03 eV on average and 0.16 at most with the holes twice as far apart, at the same coverage (21 holes, in PBEsol); by 0.03 eV on average and 0.10 at most with a thicker slab (9 holes, in PBEsol); by 0.01 eV on average and 0.08 at most with a finer k-mesh (15 holes, in PBEsol); by 0.03 eV on average and 0.13 at most with a cutoff of 600 eV and exact projectors (9 holes, in r²SCAN). Between our thin slabs of one compound, the distance of the substrate's own lines from each other varies by up to about 0.4 eV (0.7 in SrTiO₃). No shift of a surface species from a free molecule was checked against measurements, and such a one also has the error of the face's vacuum level. The lines are for this coverage, and include the field of the species in the other cells. In three PBEsol tests outside metals, a quarter of the coverage moved a line by 0.14 to 0.37 eV, or 14 to 27% of the species' change to the vacuum level. A line also depends on its structure: bonds 0.02 Å shorter moved one molecule's Hf 4f by 0.22 eV.", "substrate": {"about": "Its own lines are of a hole on one atom near the clean slab's middle, which is only 5 Å under its outermost atoms, moved by their initial-state shifts to the mean of that element's atoms there.", "binding_energy_eV": {"Hf 4f7/2": {"r²SCAN": 21.33, "HSE06": 21.31, "PBEsol": 20.97}, "O 1s": {"r²SCAN": 535.2, "HSE06": 535.2, "PBEsol": 535.35}}, "standard_deviation_of_those_atoms'_levels_in_r²SCAN_eV": {"Hf": 0.05, "O": 0.21}, "electronic_permittivity_in_the_slab's_middle_in_r²SCAN": 4.5, "change_of_the_vacuum_level_from_the_clean_face's_in_r²SCAN_eV": -0.15}, "lines": [{"line": "Ru 3d5/2", "atom": "Ru1", "which_is": "Ru in C8H8O2Ru, bonded to 6 C, and to O of the surface", "atoms_like_it_with_itself": 1, "bond_lengths_ang": {"C": [1.83, 1.88, 2.13, 2.2, 2.23, 2.25], "surface O": [2.23]}, "height_over_the_clean_face's_outermost_heavy_atom_ang": 1.9, "binding_energy_eV": {"r²SCAN": 286.29, "HSE06": 286.21, "PBEsol": 286.07}, "shifts": [{"from": "free Ru(chd)(CO)3's Ru bonded to 7 C", "eV": {"r²SCAN": -1.12, "HSE06": -1.06, "PBEsol": -1.16}, "initial-state_part_in_r²SCAN_eV": -0.26, "final-state_part_in_r²SCAN_eV": -0.86}], "in_r²SCAN": {"bader_charge_without_and_with_the_hole_e": [0.82, 0.46], "species'_gain_of_bader_electrons_with_the_hole": 0.17, "correction_for_the_hole's_images_already_included_eV": 2.92}}, {"line": "O 1s", "atom": "O2", "which_is": "O in C8H8O2Ru, bonded to C, and to Hf of the surface", "atoms_like_it_with_itself": 1, "bond_lengths_ang": {"C": [1.18], "surface Hf": [2.41]}, "height_over_the_clean_face's_outermost_heavy_atom_ang": 0.8, "binding_energy_eV": {"r²SCAN": 538.01, "HSE06": 538.05, "PBEsol": 538.0}, "shifts": [{"from": "the substrate's own line", "eV": {"r²SCAN": 2.81, "HSE06": 2.86, "PBEsol": 2.65}, "initial-state_part_in_r²SCAN_eV": 2.27, "final-state_part_in_r²SCAN_eV": 0.54}, {"from": "free Ru(chd)(CO)3's O bonded to C", "eV": {"r²SCAN": -1.17, "HSE06": -1.2, "PBEsol": -1.2}, "initial-state_part_in_r²SCAN_eV": 0.03, "final-state_part_in_r²SCAN_eV": -1.2}], "in_r²SCAN": {"bader_charge_without_and_with_the_hole_e": [-1.24, -0.75], "species'_gain_of_bader_electrons_with_the_hole": 0.15, "correction_for_the_hole's_images_already_included_eV": 2.83}}, {"line": "C 1s", "atom": "C3", "which_is": "C in C8H8O2Ru, bonded to O and Ru", "atoms_like_it_with_itself": 2, "bond_lengths_ang": {"O": [1.15], "Ru": [1.88]}, "height_over_the_clean_face's_outermost_heavy_atom_ang": 2.7, "binding_energy_eV": {"r²SCAN": 291.91, "HSE06": 292.41, "PBEsol": 291.84}, "shifts": [{"from": "free Ru(chd)(CO)3's C bonded to O and Ru", "eV": {"r²SCAN": -1.14, "HSE06": -1.07, "PBEsol": -1.2}, "initial-state_part_in_r²SCAN_eV": -0.21, "final-state_part_in_r²SCAN_eV": -0.93}], "in_r²SCAN": {"bader_charge_without_and_with_the_hole_e": [0.95, 0.38], "species'_gain_of_bader_electrons_with_the_hole": 0.15, "range_of_the_like_atoms'_initial-state_shifts_from_this_one_eV": [0.0, 0.22], "correction_for_the_hole's_images_already_included_eV": 2.93}}, {"line": "O 1s", "atom": "O4", "which_is": "O in C8H8O2Ru, bonded to C", "atoms_like_it_with_itself": 1, "bond_lengths_ang": {"C": [1.15]}, "height_over_the_clean_face's_outermost_heavy_atom_ang": 3.3, "binding_energy_eV": {"r²SCAN": 538.15, "HSE06": 538.27, "PBEsol": 538.11}, "shifts": [{"from": "the substrate's own line", "eV": {"r²SCAN": 2.94, "HSE06": 3.07, "PBEsol": 2.76}, "initial-state_part_in_r²SCAN_eV": 2.1, "final-state_part_in_r²SCAN_eV": 0.84}, {"from": "free Ru(chd)(CO)3's O bonded to C", "eV": {"r²SCAN": -1.03, "HSE06": -0.98, "PBEsol": -1.09}, "initial-state_part_in_r²SCAN_eV": -0.14, "final-state_part_in_r²SCAN_eV": -0.89}], "in_r²SCAN": {"bader_charge_without_and_with_the_hole_e": [-1.16, -0.69], "species'_gain_of_bader_electrons_with_the_hole": 0.13, "correction_for_the_hole's_images_already_included_eV": 2.96}}, {"line": "C 1s", "atom": "C5", "which_is": "C in C8H8O2Ru, bonded to H, 2 C and Ru", "atoms_like_it_with_itself": 4, "bond_lengths_ang": {"H": [1.09], "C": [1.45, 1.52], "Ru": [2.13]}, "height_over_the_clean_face's_outermost_heavy_atom_ang": 3.7, "binding_energy_eV": {"r²SCAN": 289.31, "HSE06": 289.33, "PBEsol": 289.44}, "shifts": [{"from": "free Ru(chd)(CO)3's C bonded to H, 2 C and Ru (the mean of 2 such atoms, at 290.13 eV in r²SCAN)", "eV": {"r²SCAN": -0.82, "HSE06": -0.81, "PBEsol": -0.86}, "initial-state_part_in_r²SCAN_eV": -0.01, "final-state_part_in_r²SCAN_eV": -0.81}], "in_r²SCAN": {"bader_charge_without_and_with_the_hole_e": [-0.11, -1.09], "species'_gain_of_bader_electrons_with_the_hole": 0.15, "range_of_the_like_atoms'_initial-state_shifts_from_this_one_eV": [-0.12, 0.41], "correction_for_the_hole's_images_already_included_eV": 3.0}}, {"line": "C 1s", "atom": "C6", "which_is": "C in C8H8O2Ru, bonded to 2 H and 2 C", "atoms_like_it_with_itself": 2, "bond_lengths_ang": {"H": [1.09, 1.1], "C": [1.52, 1.54]}, "height_over_the_clean_face's_outermost_heavy_atom_ang": 3.5, "binding_energy_eV": {"r²SCAN": 289.73, "HSE06": 289.73, "PBEsol": 289.75}, "shifts": [{"from": "free Ru(chd)(CO)3's C bonded to 2 H and 2 C", "eV": {"r²SCAN": -0.87, "HSE06": -0.85, "PBEsol": -0.91}, "initial-state_part_in_r²SCAN_eV": -0.04, "final-state_part_in_r²SCAN_eV": -0.83}], "in_r²SCAN": {"bader_charge_without_and_with_the_hole_e": [0.06, -1.05], "species'_gain_of_bader_electrons_with_the_hole": 0.11, "range_of_the_like_atoms'_initial-state_shifts_from_this_one_eV": [0.0, 0.13], "correction_for_the_hole's_images_already_included_eV": 3.04}}, {"line": "O 1s", "atom": "O7", "which_is": "surface O bonded to H and Hf, and to Ru of the species", "atoms_like_it_with_itself": 1, "bond_lengths_ang": {"H": [0.96], "Hf": [2.09], "species Ru": [2.23]}, "hydrogen_bonds": ["accepted from O, 2.29 Å from the H"], "height_over_the_clean_face's_outermost_heavy_atom_ang": 0.1, "binding_energy_eV": {"r²SCAN": 536.34, "HSE06": 536.29, "PBEsol": 536.39}, "shifts": [{"from": "the substrate's own line", "eV": {"r²SCAN": 1.13, "HSE06": 1.1, "PBEsol": 1.04}, "initial-state_part_in_r²SCAN_eV": 0.45, "final-state_part_in_r²SCAN_eV": 0.68}], "in_r²SCAN": {"bader_charge_without_and_with_the_hole_e": [-1.26, -0.85], "correction_for_the_hole's_images_already_included_eV": 2.66}}, {"line": "Hf 4f7/2", "atom": "Hf8", "which_is": "surface Hf bonded to 6 O, and to O of the species", "atoms_like_it_with_itself": 1, "bond_lengths_ang": {"O": [2.04, 2.08, 2.13, 2.16, 2.18, 2.23], "species O": [2.41]}, "height_over_the_clean_face's_outermost_heavy_atom_ang": -1.6, "binding_energy_eV": {"r²SCAN": 21.64, "HSE06": 21.67, "PBEsol": 21.26}, "shifts": [{"from": "the substrate's own line", "eV": {"r²SCAN": 0.31, "HSE06": 0.36, "PBEsol": 0.28}, "initial-state_part_in_r²SCAN_eV": 0.27, "final-state_part_in_r²SCAN_eV": 0.04}], "in_r²SCAN": {"bader_charge_without_and_with_the_hole_e": [2.68, 2.81], "correction_for_the_hole's_images_already_included_eV": 2.48}}], "agreement_of_the_functionals": {"shifts_whose_sign_they_agree_on": 10, "shifts_whose_sign_they_disagree_on": 0, "their_mean_span": "0.12 eV, or 9% of the shifts' mean size"}, "clean_face's_top_atoms'_binding_energies_in_r²SCAN_eV": ["O bonded to H and Hf, 0.0 Å deep: 535.96", "Hf bonded to 7 O, 1.9 Å deep: 21.28", "Hf bonded to 7 O, 2.2 Å deep: 21.59", "O bonded to H and 2 Hf, 0.6 Å deep: 536.22", "O bonded to 3 Hf, 1.3 Å deep: 534.75", "O bonded to 3 Hf, 1.2 Å deep: 535.15", "Hf bonded to 6 O, 1.9 Å deep: 21.52", "O bonded to 4 Hf, 2.8 Å deep: 535.51", "O bonded to 3 Hf, 2.0 Å deep: 534.75", "O bonded to 3 Hf, 1.7 Å deep: 535.11", "O bonded to 3 Hf, 3.2 Å deep: 535.19"], "structure": {"about": "In Å, with z along the outward normal. The atoms with lines are numbered, and the rest of the species and the slab's nearest atoms follow.", "cell_ang": [[11.87, 0.0, 0.0], [-4.945, 11.033, 0.0], [0.0, 0.0, 26.0]], "atoms": ["Ru1 0.00 0.00 0.00", "O2 -2.23 -1.69 -1.10", "C3 0.87 -1.44 0.84", "O4 1.35 -2.32 1.41", "C5 -0.74 0.74 1.86", "C6 -2.10 1.40 1.69", "O7 1.39 0.03 -1.75", "Hf8 -1.77 -1.83 -3.46", "C -2.19 2.11 0.33", "C 0.44 1.51 1.54", "C 0.35 2.18 0.31", "C -0.87 2.04 -0.42", "H -2.46 3.17 0.48", "H -2.97 1.66 -0.28", "H -2.26 2.11 2.51", "H -2.88 0.64 1.78", "H -0.67 0.08 2.72", "H 1.35 1.51 2.13", "H 1.22 2.66 -0.14", "H -0.86 2.52 -1.39", "C -1.36 -1.02 -0.66", "H 2.29 -0.10 -1.43", "O -0.76 -2.73 -4.98", "O -0.47 -0.23 -3.72", "Hf 1.50 0.32 -3.82", "H -3.66 3.38 -1.30", "O -3.54 -1.78 -4.65", "O -2.69 -3.77 -3.22", "O 0.00 -2.68 -2.51", "O -2.85 0.08 -3.07", "H 0.48 -2.07 -1.94", "O -2.04 3.63 -3.19", "O 0.42 2.16 -3.64", "O 3.57 -0.07 -3.18", "Hf -1.60 1.59 -3.77", "O -4.42 3.42 -1.88", "H -5.16 1.85 -2.10", "O -6.33 -6.28 -2.49", "H -4.26 -3.95 -1.30", "O 1.94 -1.64 -4.50", "Hf 0.99 -3.63 -4.11", "Hf -4.76 -3.38 -3.79", "H -5.82 -5.53 -2.09", "Hf -4.63 0.06 -4.09", "O -5.68 1.09 -2.50"]}, "run_times": ["the ground state of a slab in VASP, in PBEsol and then r²SCAN and then HSE06, with its answer to a field (145 atoms): 4,332 s on 16 vCPUs (AMD EPYC).", "a core hole of a slab in VASP, in PBEsol and then r²SCAN and then HSE06, 8 runs (145 atoms): 2,216 to 3,982 s each on 16 vCPUs (AMD EPYC, Intel Xeon)."]}